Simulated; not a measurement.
{"formula": "LaSc2Pt2", "space_group": "I4/mmm", "property": "electric field gradients and quadrupole couplings", "method": {"name": "r²SCAN", "program": "our DFT code", "known_error": "In our tests on 74 crystals, none a known magnet or with a U, 83 quadrupole couplings lay typically 10% from the measured ones, but small ones can be far off, and in four salts with nearly degenerate d orbitals Fe's Mössbauer splittings were mostly 1.6 to 3 times too large."}, "notes": ["The gradients are for atoms at rest. Vzz is the tensor's principal value of largest size. A coupling is the size of eQVzz/h, for the isotope's tabulated quadrupole moment Q (Stone, IAEA, INDC(NDS)-0833, 2021). The gradients are calculated with harder PAW data than usual, which can change the gradients at elements other than Pt by about a tenth.", "Spin–orbit coupling is left out, which can move the gradients at and beside Pt. In our tests it moved some heavy elements' by next to nothing, and Bi's in Bi₂Se₃ by over half.", "The gradient at Pt is what is left of large parts that cancel. In our repeats of gradients over 0.3 × 10²¹ V/m² that passed our other checks, our DFT code's and VASP's sizes differed by over a quarter at 3 of 36 sites of Pd and 12 of 55 of Pt.", "The gradients are those of the magnetic state, whose order, uneven filling of the orbitals or slight distortion can give a site a gradient or an asymmetry that the structure's symmetry forbids. Where it makes a site's atoms differ, the largest is given. An NQR line leaves out the hyperfine field of that order, which would split it."], "caution": "Some of these results are doubtful; see the notes after them.", "values": {"sites": {"La": {"Vzz_1e21_V_per_m2": 6.51, "asymmetry": 0.0, "isotope": "139La", "quadrupole_coupling_size_MHz": 32.4, "highest_NQR_line_MHz": 6.95}, "Sc": {"Vzz_1e21_V_per_m2": 1.57, "asymmetry": 0.0, "isotope": "45Sc", "quadrupole_coupling_size_MHz": 8.33, "highest_NQR_line_MHz": 1.79}}}, "structure": {"cell": {"a": 4.438, "c": 11.609}, "sites": [["La", "2a", 0, 0, 0], ["Sc", "4d", 0, 0.5, 0.25], ["Pt", "4e", 0, 0, 0.383]], "relaxed_in": "r²SCAN", "starting_structure": "a calculated one from the Alexandria database"}, "ground_state": {"method": "r²SCAN", "program": "our DFT code", "energy_above_hull_meV_per_atom": 41, "magnetic_order": "ferromagnetic", "kind_of_order_is_decided_in_this_method": false}, "notes_on_the_results": {"notes": ["By Löwdin's projections, Pt's d orbitals hold 8.99 electrons, and dxy + dx²−y² − (dxz + dyz)/2 − dz² is +0.04, with z along the axis of Vzz. These counts move charge from anions to cations, so they compare only between sites with like neighbours, and to about 0.03 electron. A positive imbalance makes Vzz more positive, but uneven p orbitals, which aren't counted, often outweigh it.", "At La and Sc, a coarser mesh of k-points may change the gradient by up to a quarter, or by 0.04 × 10²¹ V/m² where it is small.", "The remaining notes are on the crystal's structure and ground state.", "The magnetic order is undecided, since the lowest states are too close to rank with confidence. DFT often gives a metal weak moments that the real one lacks, so this one's may not be real.", "Spin–orbit coupling takes the ground state's largest spin moment from 0.17 to 0.05 μB."]}, "run_times": {"this_property": ["Our DFT code, r²SCAN single point with electric field gradients (5 atoms, 4,000 k-points, spin-polarised, 800 eV cutoff): 1.7 min on 16 vCPUs (AMD EPYC).", "Our DFT code, r²SCAN single point with electric field gradients (5 atoms, 1,600 k-points, spin-polarised, 800 eV cutoff): 4.6 min on 4 vCPUs (AMD EPYC).", "Our DFT code, r²SCAN single point (5 atoms, 864 k-points, spin-polarised): 62 s on 4 vCPUs (AMD EPYC).", "Together these used 50 vCPU-minutes."]}}